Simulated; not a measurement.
{"formula": "W2Mn3Si", "space_group": "R-3m", "property": "electric field gradients and quadrupole couplings", "method": {"name": "r²SCAN", "program": "dft", "known_error": "In our tests on 74 crystals, none a known magnet or with a U, 83 quadrupole couplings lay typically 10% from the measured ones, but small ones can be far off, and in four salts with nearly degenerate d orbitals Fe's Mössbauer splittings were mostly 1.6 to 3 times too large."}, "notes": ["The gradients are for atoms at rest. Vzz is the tensor's principal value of largest size. A coupling is the size of eQVzz/h, for the isotope's tabulated quadrupole moment Q (Stone, IAEA, INDC(NDS)-0833, 2021).", "Spin–orbit coupling is left out, which can move the gradients at and beside W. In our tests it moved some heavy elements' by next to nothing, and Bi's in Bi₂Se₃ by over half.", "We haven't compared a gradient at W with measurement, so the known error doesn't cover it.", "The gradients are those of the magnetic state, whose order, uneven filling of the orbitals or slight distortion can give a site a gradient or an asymmetry that the structure's symmetry forbids. Where it makes a site's atoms differ, the largest is given. An NQR line leaves out the hyperfine field of that order, which would split it.", "The remaining notes are on the crystal's structure and ground state.", "r²SCAN can give a metal moments that are too large, or that the real one lacks, and can choose the wrong order."], "caution": "Some of these results are doubtful; see the notes after them.", "values": {"sites": {"W": {"Vzz_1e21_V_per_m2": -8.3, "asymmetry": 0.0}, "Mn": {"Vzz_1e21_V_per_m2": -3.09, "asymmetry": 0.25, "Vzz_axis": "at right angles to c", "isotope": "55Mn", "quadrupole_coupling_size_MHz": 24.7, "highest_NQR_line_MHz": 7.31}, "Si": {"Vzz_1e21_V_per_m2": -4.35, "asymmetry": 0.0}}}, "structure": {"cell": {"a": 4.761, "c": 11.652}, "sites": [["W", "6c", 0, 0, 0.3748], ["Mn", "9d", 0.5, 0, 0.5], ["Si", "3a", 0, 0, 0]], "relaxed_in": "r²SCAN", "starting_structure": "a calculated one from the Alexandria database"}, "ground_state": {"method": "r²SCAN", "program": "dft", "energy_above_hull_meV_per_atom": 50, "magnetic_order": "antiferromagnetic"}, "notes_on_the_results": {"notes": ["By Löwdin's projections, Mn's d orbitals hold 5.89 electrons, and dxy + dx²−y² − (dxz + dyz)/2 − dz² is −0.05, with z along the axis of Vzz. These counts move charge from anions to cations, so they compare only between sites with like neighbours, and to about 0.03 electron. A positive imbalance makes Vzz more positive, but uneven p orbitals, which aren't counted, often outweigh it.", "At W and Si, a coarser mesh of k-points may change the gradient by up to a quarter, or by 0.04 × 10²¹ V/m² where it is small."]}, "run_times": {"this_property": ["r²SCAN single point with electric field gradients, 2 runs (12 atoms, spin-polarised): 19 s (784 k-points) and 36 s (1,323 k-points) on 16 vCPUs (AMD EPYC).", "r²SCAN single point (12 atoms, 784 k-points, spin-polarised): 23 s on 16 vCPUs (AMD EPYC).", "Together these used 21 vCPU-minutes."]}}